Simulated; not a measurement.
{"fragment": "chain-C6", "formula": "C6", "abbreviations": {"chain-C6": "a chain of bare carbon atoms, C6"}, "face": "γ-TiAl(110)", "about": "Part of a survey of atoms and small clusters of C, B, Si and P, some with N or O, which a precursor or co-reactant might leave in the thermal atomic layer deposition of TiAl on itself. The slab was cut from the crystal at rev-vdW-DF2's lattice (a = 2.808, c = 4.064 Å), and is 8.4 Å thick, with its lowest 57% of atoms held and Al outermost. Its indices are those of the usual four-atom cell, whose a is √2 times that one. In rev-vdW-DF2 it had the lowest surface energy, by only 1 to 3%, of 8 endings of 5 low-index faces that aren't polar, each in its smallest cell, at chemical potentials midway between those of the film's equilibria with its two neighbouring solids. In rev-vdW-DF2's tests of this slab with Cl, CO and an adatom, a finer k-mesh than the energies' moved an energy of adsorption by up to 0.02 eV (1.3%), a wider cell (where the site was the same) by 0.02 eV (1.4%), and more held layers by 0.09 eV (6.0%), where the percentages are of those energies' mean size. The film is taken to be this form of the crystal, though it may grow in another, or be amorphous. The clean slab has no moment in rev-vdW-DF2, but r²SCAN+rVV10 has a magnetic state that is 5 meV an atom lower, which isn't used.", "method": "Plane-wave PAW DFT. rev-vdW-DF2 made the structures and vibrations, from starts that learned potentials proposed, and r²SCAN+rVV10, optB88-vdW and RPBE are single points on those structures. optB88-vdW is close kin to rev-vdW-DF2, so their agreement shows little, and RPBE has no dispersion, so it binds large fragments too weakly. A star marks what is adsorbed. Each fragment is alone in its cell on a clean face, where a film that grows is crowded and rough. Energies are electronic, with no zero-point energy unless they say so. The slab is Al48Ti36, with its lowest 48 atoms held, in a cell of 1.37 nm² by 22.5 Å, with a dipole correction. Its k-mesh is 2×2 shifted for structures and 3×3 for energies, which are extrapolated from a Gaussian smearing of 0.2 eV. Each energy had a search for lower electronic states. rev-vdW-DF2's also tested for a magnet, and the other methods have spin only where it found one. Free molecules and solids were relaxed in rev-vdW-DF2 too, in cells and meshes of their own, and each method has one cutoff for them and the slab. Atoms count as bonded within 1.22 times the sum of their covalent radii plus 0.1 Å, and hollows of different stacking aren't told apart. Wavenumbers are with the slab held still, so by the reduced mass the stretch of a bond to one of its atoms is too low, by up to about half where that atom is much the lighter.", "search": "The learned potential PET-MAD relaxed 112 starts, which were made by docking it at random sites. It then tried 96 changes to the lowest. Another learned potential relaxed 144 more starts. DFT relaxed 5 of the proposed structures.", "known_errors": ["Against 9 binding energies of H, O and small molecules on Ru, Rh and Ir, derived from measurements, the mean absolute error was 0.33 eV (29% of the mean size) in rev-vdW-DF2, 0.49 (43%) in r²SCAN+rVV10, 0.33 (29%) in optB88-vdW and 0.29 (25%) in RPBE. In rev-vdW-DF2, all of them were too strong. RPBE's error is mostly that of NH₃ and two alkanes, which it binds too weakly or not at all. In rev-vdW-DF2, 7 differences between them of over 0.2 eV (0.61 on average) were 25% off, and 100% had the right sign. So rev-vdW-DF2 missed our pass mark (0.2 eV and 25%, with differences under 50% off and 85% right in sign). Trends between faces are barely tested. No measured case had a halogen, a precursor or a large ligand, or was on Mo or a compound.", "No measured case had B, Si, P, a bare cluster or a C–C scission, and the error in an energy of formation grows with each atom.", "A random 75 early fragments were searched again, about three times as hard and from another seed. In rev-vdW-DF2 that found a state over 0.1 eV lower (3% of a mean formation energy) in 6 of them, by at most 0.8 eV. The larger ones among them had had about 50 to 65 starts on PET-MAD, where later ones have 112."], "first_starts_that_became_something_else_on_PET-MAD": {"ring-C6*": 1, "cyclo[C(CCC)CC]*": 1, "cyclo[C(CC)CCC]*": 1, "CC(C)CCC*": 1}, "formation_energy_eV": {"reaction": "6 CH4(g) → chain-C6* + 12 H2(g)", "rev-vdW-DF2": 7.82, "r²SCAN+rVV10": 8.92, "optB88-vdW": 7.71, "RPBE": 9.89, "range": "2.18 eV, 25% of their mean size (1.21 eV without RPBE)", "signs": "agree"}, "formation_energy_per_atom_eV": {"rev-vdW-DF2": 1.3, "r²SCAN+rVV10": 1.49, "optB88-vdW": 1.28, "RPBE": 1.65}, "in_rev-vdW-DF2": {"bonded": "C to 2 Al and 2 Ti (×2); C to 1 Al and 1 Ti (×4)", "bonds_to_the_slab_Å": {"C1–Ti(s)": [2.04, 2.16], "C1–Al(s)": [2.12, 2.27], "C2–Al(s)": [2.02], "C2–Ti(s)": [2.25], "C3–Al(s)": [1.96], "C3–Ti(s)": [2.44], "C4–Al(s)": [1.96], "C4–Ti(s)": [2.44], "C5–Al(s)": [2.02], "C5–Ti(s)": [2.25], "C6–Ti(s)": [2.04, 2.16], "C6–Al(s)": [2.12, 2.28]}, "own_bonds_Å": {"C1–C2": 1.39, "C2–C3": 1.42, "C3–C4": 1.44, "C4–C5": 1.42, "C5–C6": 1.4}, "bader_charge_e": -5.83, "bader_charges_e": {"C1": -1.37, "C2": -0.78, "C3": -0.77, "C4": -0.77, "C5": -0.78, "C6": -1.37}, "work_function_eV": {"clean": 4.29, "with_it": 4.31}, "d_band_centre_of_the_bonded_atoms_when_clean_eV": 1.13, "largest_move_of_a_slab_atom_Å": 0.46, "wavenumbers_cm-1": "223 314 355 370 394 395 401 448 477 505 519 596 657 982 984 1168 1355 1361", "poses_and_their_eV_above_it_on_the_structures_mesh": [["C to 2 Al and 2 Ti (×2); C to 1 Al and 1 Ti (×4)", 0.0], ["C to 2 Al and 2 Ti; C to 1 Al and 1 Ti (×3); C to 1 Al and 2 Ti (×2)", 0.21], ["C to 1 Al and 2 Ti (×2); C to 1 Al and 1 Ti (×3); C to 2 Al and 2 Ti", 0.21], ["C to 2 Al and 2 Ti (×2); C to 1 Al and 1 Ti (×4)", 0.36], ["C to 2 Al and 1 Ti (×2); C to 2 Ti; C to 1 Al and 1 Ti; C to 2 Al and 2 Ti (×2)", 0.76]], "structure_Å": "C1 0.00 0.00 0.24; C2 -0.73 -1.05 0.80; C3 -0.64 -2.46 0.86; C4 0.59 -3.20 0.86; C5 0.68 -4.61 0.80; C6 -0.05 -5.66 0.24; Ti(s) -0.09 -1.49 -1.32; Ti(s) 0.01 1.36 -1.27; Al(s) 2.11 0.04 0.04; Al(s) -2.27 0.10 0.17; Al(s) -2.43 -2.96 0.23; Ti(s) 0.04 -4.17 -1.32; Al(s) 2.38 -2.70 0.23; Al(s) 2.22 -5.76 0.17; Ti(s) -0.07 -7.02 -1.27; Al(s) -2.17 -5.70 0.04"}, "run_times": ["a search for a fragment's poses with the learned potential PET-MAD (90 atoms): 861 s on 16 vCPUs (Intel Xeon).", "relaxations with a learned potential, and not DFT (90 atoms): 20 s on one shared H100.", "rev-vdW-DF2 relaxation of a slab, 6 runs (84 to 90 atoms): 24 to 177 s each on 16 vCPUs (AMD EPYC, Intel Xeon).", "rev-vdW-DF2 single point on a slab, with a search for lower electronic states, 3 runs (84 to 90 atoms): 16 to 305 s each on 16 vCPUs (AMD EPYC).", "r²SCAN+rVV10 single point on a slab, with a search for lower electronic states, 2 runs (84 to 90 atoms): 80 to 142 s each on 16 vCPUs (AMD EPYC).", "optB88-vdW single point on a slab, with a search for lower electronic states, 2 runs (84 to 90 atoms): 35 to 40 s each on 16 vCPUs (AMD EPYC).", "RPBE single point on a slab, with a search for lower electronic states, 2 runs (84 to 90 atoms): 23 to 27 s each on 16 vCPUs (AMD EPYC).", "rev-vdW-DF2 force constants of an adsorbate by finite differences in the DFT code (90 atoms): 485 s on 16 vCPUs (AMD EPYC)."]}